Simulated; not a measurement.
{"material": "AuAl₂ with Fe on 3 of 7 Au sites", "family": "alloyed compounds of solder joints and wire bonds", "design": {"compound": "AuAl2", "pad_additive": "Fe", "pad_percent": 50, "solder_additive": "none", "solder_percent": 30}, "formula": "Au4Fe3Al14", "started_from": "a measured structure of the plain compound (Wyckoff, Crystal Structures, volume 1, 1963; Crystallography Open Database 9008999)", "space_group_of_that_start": "Fm-3m", "method": "r²SCAN, at 0 K, with the cell and atoms relaxed and without spin–orbit coupling", "check_against_measurements": {"summary": "For plain compounds the change of volume passed its check against diffraction, where differences between two missed by 1.6 percentage points (root mean square, 106 crystals), or 2.1 for those of Fe and Co (19). So did an additive's effect on it in alloys without Fe or Co, missing by 0.8 in 10 series. The heat was compared with calorimetry on 52 crystals, and on 11 additions, whose effects it missed by 3.7 kJ for each mole of atoms, against a bar of 2.5, and the energy above rivals is unchecked.", "properties": {"change of volume": {"bar": "missed, with an error in an additive's effect of 1.01 percentage points in alloys with Fe or Co, the only ones that missed, against a bar of 1 and 1.7 for predicting no change", "least_change_taken_as_resolved": "2.2 percentage points"}, "heat of reaction": {"bar": "missed, with an error in a change of 11 kJ for each mole of atoms, against a bar of 8 and 27 for predicting no change", "least_change_taken_as_resolved": "11.1 kJ/mol of atoms"}}}, "warnings": "The compound is in the lowest of the ordered structures that were tried, which isn't always the one that is known, and it may form only when hot or under pressure. Most measured compounds of Cu, Ni, Fe and Co give out more heat than is calculated, so a positive heat needn't mean that one doesn't form. The rivals are the elements and a list of binary compounds, calculated in the same way, with no solid solutions or ternary compounds. Phonons aren't tested.", "volume_change_on_forming_from_the_solid_elements_percent": 10.7, "heat_of_formation_kJ_per_mole_of_atoms": -24.92, "energy_above_its_rivals_kJ_per_mole_of_atoms": 9.25, "rivals_lowest_mixture_by_shares_of_the_atoms": {"AuAl2": 0.571, "Fe3Al": 0.082, "Fe4Al13": 0.347}, "largest_move_of_an_atom_on_relaxing_angstrom": 0.16, "largest_strain_of_the_cells_shape_percent": 0.7, "passes_the_test_of_stability": false, "test_of_stability": "On relaxing, no atom moves by over 0.6 Å and the cell's shape strains by at most 12%. The crystal also lies at most 5 kJ for each mole of atoms above its rivals, or, if the compound without additives already lies above its own rivals, at most 5 kJ more than that.", "volume_cubic_angstrom_per_atom": 17.302, "density_g_per_cm3": 6.093, "structure_before_relaxing": {"cell_angstrom": [[7.1888, 0.0, 0.0], [-1.1981, 7.0882, 0.0], [-1.1981, -1.4176, 6.945]], "symbols": ["Au", "Al", "Al", "Au", "Al", "Al", "Au", "Al", "Al", "Fe", "Al", "Al", "Au", "Al", "Al", "Fe", "Al", "Al", "Fe", "Al", "Al"], "fractional_positions": [[0.78571, 0.64286, 0.57143], [0.10714, 0.67857, 0.46429], [0.75, 0.75, 0.25], [0.92857, 0.21429, 0.85714], [0.25, 0.25, 0.75], [0.89286, 0.32143, 0.53571], [0.07143, 0.78571, 0.14286], [0.39286, 0.82143, 0.03571], [0.03571, 0.89286, 0.82143], [0.35714, 0.92857, 0.71429], [0.67857, 0.96429, 0.60714], [0.32143, 0.03571, 0.39286], [0.21429, 0.35714, 0.42857], [0.53571, 0.39286, 0.32143], [0.17857, 0.46429, 0.10714], [0.5, 0.5, 0.0], [0.82143, 0.53571, 0.89286], [0.46429, 0.60714, 0.67857], [0.64286, 0.07143, 0.28571], [0.96429, 0.10714, 0.17857], [0.60714, 0.17857, 0.96429]]}, "structure_after_relaxing": {"cell_angstrom": [[7.2923, -0.015, 0.0046], [-1.2303, 7.108, 0.0102], [-1.2079, -1.4078, 7.0092]], "symbols": ["Au", "Al", "Al", "Au", "Al", "Al", "Au", "Al", "Al", "Fe", "Al", "Al", "Au", "Al", "Al", "Fe", "Al", "Al", "Fe", "Al", "Al"], "fractional_positions": [[0.78869, 0.64202, 0.57262], [0.1227, 0.69342, 0.47959], [0.73215, 0.75162, 0.24304], [0.93103, 0.21424, 0.85478], [0.26785, 0.24838, 0.75696], [0.8773, 0.30658, 0.52041], [0.06897, 0.78576, 0.14522], [0.39963, 0.82044, 0.03172], [0.05464, 0.89481, 0.81811], [0.36477, 0.93196, 0.71922], [0.66627, 0.96526, 0.59687], [0.33373, 0.03474, 0.40313], [0.21131, 0.35798, 0.42738], [0.53735, 0.38482, 0.30782], [0.19341, 0.46615, 0.10055], [0.5, 0.5, -0.0], [0.80659, 0.53385, 0.89945], [0.46265, 0.61518, 0.69218], [0.63523, 0.06804, 0.28078], [0.94536, 0.10519, 0.18189], [0.60037, 0.17956, 0.96828]]}, "additives_sites": "One ordered arrangement, the lowest that the learned potential PET-MAD found on relaxing candidates. It also gave the starting volume.", "moments_from_a_parallel_start_bohr_magnetons": [-0.0, -0.01, -0.02, -0.0, -0.02, -0.01, -0.0, -0.03, -0.01, 1.96, -0.03, -0.03, -0.0, -0.03, -0.01, 1.95, -0.01, -0.03, 1.96, -0.01, -0.03], "unused_percentage": "Where the design's additive is \"none\", nothing is added, and the percentage beside it has no effect.", "run_times": ["search of arrangements with the learned potential PET-MAD (21 atoms): 45 s on 16 vCPUs (AMD EPYC).", "r²SCAN relaxation of the cell, 2 runs (21 atoms): 413 to 514 s each on 16 vCPUs (Intel Xeon).", "r²SCAN relaxation of the cell, 2 runs (21 atoms): 424 to 608 s each on 60 vCPUs (AMD EPYC)."]}